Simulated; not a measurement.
{"series": "Metals at charge +2 in borophosphosilicate glass with three B and two P to 14 Si", "what_changes": "the metal", "about": "These values are gathered from the members' own records, and the series may have further members that aren't given here. A pair of members is compared in the methods that have both. The methods disagree on it if two put it in opposite orders, each by more than any stated margin, and it's otherwise too close to tell if one is within that margin. Signs are counted likewise. A percentage is null where the mean size is within the margin. Agreement between methods doesn't show that they're right.", "quantities": [{"quantity": "the barrier to moving 10 Å from the lowest site, in eV", "methods_and_checks": ["Plane-wave PAW DFT, at Γ, as means over one to four periodic amorphous cells. The cells were quenched by a learned potential, or built by bond switching with an assumed chemistry and annealed by one, and then relaxed by DFT. r²SCAN found the structures. The other methods are single points at its lowest sites and its one or two highest tops, and may themselves prefer others. DD-PBE0 is PBE0 with 1/ε∞ of exact exchange. The guest is one added atom, and a charge is the whole cell's. The barriers missed their check, as singly charged ions' barriers in SiO₂ and As₂Se₃ were about a quarter too low, and most other films and charges are unchecked. Cells scatter by about 20%, and barriers over 2.8 eV are usually too high, as lower chains are missed."], "members": [{"member": "Ca", "r²SCAN": 2.22, "r²SCAN+rVV10": 2.21, "PBEsol": 2.04, "HSE06": 2.27}, {"member": "Mn", "note": "r²SCAN's cells give 1.86 and 2.30. Some have doubts on their state or path.", "PBEsol": 1.85}, {"member": "Sr", "r²SCAN+rVV10": 2.34, "PBEsol": 2.2, "HSE06": 2.45, "DD-PBE0": 2.54}, {"member": "Ba", "r²SCAN": 2.55, "r²SCAN+rVV10": 2.54, "PBEsol": 2.34, "HSE06": 2.57, "DD-PBE0": 2.67}]}]}